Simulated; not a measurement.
{"formula": "BaHfSi3O9", "space_group": "P-6c2", "property": "orbital make-up of the electronic states", "method": {"name": "r²SCAN, with Löwdin's projections of the states", "program": "our DFT code", "known_error": "In our tests on 61 crystals, our DFT code and VASP agreed within 0.05 eV on a centre and 1 point on a share nine times in ten, but another choice of orbitals often changes a share by 10 to 60% of itself, and typically moves a centre by 0.1 eV, or by 0.3 for an early metal's d and 0.7 for a metal's p."}, "notes": ["Our DFT code projects the states on free atoms' orbitals, made orthogonal by Löwdin's method, and our own script averages over energy, so counts and shares are approximate.", "A shell's centre is the mean energy of the middle 80% of its filled states, over all its element's atoms, and its marks are the means around their 10% and 90% points. Its count includes its share of the bonds, so a formally empty shell has one too.", "What a shell has below the lowest energy that is counted, as in the 2s bands of N, O and F, is left out, so its count can be short.", "Energies are from the valence-band top, and states are counted down to −12 eV, or −17 for Ba 5p. A shell may have gaps between its marks, so its centre is a mean and needn't be a level. Weight in a distant band can pull a mark far out, and the centre too.", "The shares of the highest filled and the lowest empty state are means over any states that are degenerate with them. Those within 0.3 eV can differ, since a flatter band nearby can outweigh that state.", "The rest of the states lies in shells that aren't named, such as most elements' outer s, or in no orbital, as between the atoms. At the lowest empty state it is so large that the named shells are a poor description. Most metals' empty p shells aren't projected on, so their neighbours' counts and shares take in part of that weight.", "The empty d shell of Ba is projected on for the shares, and not for the counts.", "The d shell of Ba is wide enough to take in part of the neighbours' states, so its weight in the filled states can be too high.", "These states are calculated without spin–orbit coupling, which would split Ba 5p and Hf 5d.", "The remaining notes are on the crystal's structure and ground state.", "The gap in r²SCAN is typically 20 to 30% too narrow, by our tests."], "values": {"filled_shells": {"Ba 5p": {"electrons_per_atom": 5.9, "centre_eV": -10.42, "lower_mark_eV": -10.6, "upper_mark_eV": -9.8}, "Hf 5d": {"electrons_per_atom": 1.7, "centre_eV": -3.27, "lower_mark_eV": -5.3, "upper_mark_eV": -1.4}, "Si 3p": {"electrons_per_atom": 0.9, "centre_eV": -4.29, "lower_mark_eV": -6.6, "upper_mark_eV": -1.9}, "O 2p": {"electrons_per_atom": 5.2, "centre_eV": -2.5, "lower_mark_eV": -5.8, "upper_mark_eV": -0.6}}, "shares_within_0.3_eV_of_the_valence_band_top_percent": {"O 2p": 98, "the rest": 1}, "shares_within_0.3_eV_of_the_conduction_band_bottom_percent": {"Ba 5d": 54, "Hf 5d": 6, "O 2p": 5, "Si 3p": 2, "the rest": 32}, "shares_of_the_highest_filled_state_percent": {"O 2p": 99, "the rest": 1}, "shares_of_the_lowest_empty_state_percent": {"Ba 5d": 28, "O 2p": 2, "Si 3p": 1, "the rest": 69}}, "structure": {"cell": {"a": 6.772, "c": 10.021}, "sites": [["Ba", "2a", 0, 0, 0], ["Hf", "2c", "1/3", "2/3", 0], ["Si", "6k", 0.4443, 0.0529, 0.25], ["O", "6k", 0.4202, 0.2827, 0.25], ["O", "12l", 0.0869, 0.4081, 0.1165]], "relaxed_in": "r²SCAN", "starting_structure": "a calculated one from the Materials Project"}, "ground_state": {"method": "r²SCAN", "program": "our DFT code", "energy_above_hull_meV_per_atom": 0, "magnetic_order": "none"}, "notes_on_the_results": {"notes": ["The highest energy at which Ba 5p holds most of the states is −10.31 eV, and the next band begins 0.45 eV above that."]}, "run_times": {"this_property": ["Our DFT code, r²SCAN single point with density of states, 2 runs (28 atoms, 75 k-points, 600-point k-mesh for the density of states): 42 to 46 s each on 16 vCPUs (AMD EPYC).", "Of these, the runs added for the analysis of the shells (methods run: r²SCAN) used 11 vCPU-minutes.", "Of these, the runs added for the analysis of the band edges (methods run: r²SCAN) used 12 vCPU-minutes.", "A calculation may also rest on runs that weren't added for it."]}}